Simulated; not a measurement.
{"material": "amorphous Si₃₆Al₃₅Hf₂₉ oxide", "nominal_atomic_percent": {"Al": 12.39, "Hf": 10.27, "O": 64.6, "Si": 12.74}, "how_its_cells_were_made": "The learned potential PET-MAD-S 1.6 cooled 6 melts of about 98 atoms (starting temperature 4200 to 4500 K) at 92 to 98 K/ps, with its pressure corrected to DFT's, to 45% of their starting temperature, and then to 300 K in a few ps. VASP, in r²SCAN+rVV10 without spin, then relaxed each glass's atoms and volume at 0 K. Springs kept the hot anions from pairing. So fast a quench leaves more disorder than a real glass has, and the composition may really crystallise or unmix.", "cells": 6, "density": {"method": "The volume that VASP's r²SCAN+rVV10 gave after the learned potential's quench.", "known_error": "It was 4% from the measured density (root mean square) in 45 oxide glasses and dense films.", "g_per_cm3": 4.74}, "thermal_conductivity": {"method": "Calculated by the harmonic theory of Allen and Feldman, in r²SCAN+rVV10 without spin, by our plane-wave PAW DFT code. That relaxed each cell's atoms again at its volume, to 0.003 eV/Å, and found its force constants by perturbation theory, at 500 eV and Γ. They were interpolated to 4×4×4 wavevectors, with the long-ranged forces of the Born charges. A mode's diffusivity sums its couplings to the others by the heat flux, and we gave that sum's delta function a Gaussian's standard deviation of 1.4 to 1.5 meV, which is four spacings of the lower half of the modes. The modes have Bose–Einstein statistics, and the structure is frozen at every temperature. Anharmonicity, the long free paths of sound waves, any electrons' heat and a film's interfaces are left out.", "known_error": "It usually reads low, and it failed its check on films. For about 55 bulk oxide glasses at room temperature, it gave a median 0.8 of the measured value, and 0.65 to 1.1 for eight in ten. About a quarter of those were measured as diffusivities, which we multiplied by our own heat capacities. For 19 oxide and nitride films the median was 0.8 too, but that range was 0.5 to 1.6, and it predicted the changes between one laboratory's films no better than assuming none. In–Zn and In–Ga–Zn oxides read 0.45 to 0.75, and no oxide of Hf or Zr could be checked. Other temperatures are nearly unchecked, and the cold values can be much lower still, as Si₃N₄'s was at 100 K.", "numerical_tests": "In tests on three to fourteen oxide cells each, other k-points, a higher cutoff or HSE06 moved the value at 300 K by under 2%. Twice the atoms moved Al₂O₃'s by 2%, and SiO₂'s by −1 ± 8%. VASP's force constants, with our own sum, agreed within 3% in two cells.", "at_300_k_w_per_m_k": 0.786, "its_standard_error_over_the_cells": 0.02, "by_cell_at_300_k_w_per_m_k": {"1": 0.808, "2": 0.714, "3": 0.822, "4": 0.872, "5": 0.754, "6": 0.748}, "thermal_diffusivity_at_300_k_mm2_per_s": 0.359, "by_temperature_w_per_m_k": {"100 K": 0.355, "150 K": 0.514, "200 K": 0.633, "250 K": 0.721, "300 K": 0.786, "400 K": 0.874, "500 K": 0.926, "600 K": 0.959}}, "minimum_thermal_conductivity": {"method": "Cahill and Pohl's formula, for comparison, with the speeds of sound from Voigt's averages of VASP's r²SCAN+rVV10 elastic constants. For those a learned potential proposed how the ions follow a strain.", "known_error": "For about 75 oxides and nitrides, the value at 300 K was a median 1.0 times the measured one, and 0.7 to 1.6 for eight in ten. Such cells' Young's moduli average about a fifth under the measured ones, so the speeds are probably a tenth low.", "longitudinal_and_transverse_speeds_km_per_s": [5.48, 3.05], "at_300_k_w_per_m_k": 1.0, "at_high_temperature_w_per_m_k": 1.2}, "thermodynamics": {"method": "Our harmonic sums over the same r²SCAN+rVV10 modes of our DFT code, at constant volume.", "known_error": "They weren't checked against measurements. They leave out anharmonicity, expansion, the glass transition and the configurational entropy.", "heat_capacity_j_per_g_k": {"100 K": 0.166, "150 K": 0.262, "200 K": 0.343, "250 K": 0.409, "300 K": 0.461, "400 K": 0.535, "500 K": 0.582, "600 K": 0.613}, "vibrational_entropy_at_300_k_j_per_k_and_mole_of_atoms": 15.7, "zero_point_energy_mev_per_atom": 89.0}, "vibrations": {"method": "Our sums over the same harmonic r²SCAN+rVV10 modes and Allen–Feldman diffusivities of our DFT code, with the cells pooled. A participation ratio is 1 where all atoms share a mode's energy equally.", "known_error": "They weren't checked against measurements. In four cells of various glasses, VASP's wavenumbers agreed within about 5 cm⁻¹ (root mean square). So small a cell describes the lowest band poorly, and overstates a localised mode's participation ratio.", "columns": ["per cent of the modes", "their mean diffusivity in mm²/s", "per cent of the conductivity at 300 K", "their mean participation ratio at Γ", "per cent of the infrared intensity at Γ, by the Born charges of every cell"], "by_wavenumber_per_cm": {"0 to 100": [6.2, 0.613, 15.9, 0.18, 0.5], "100 to 200": [13.6, 0.429, 23.7, 0.34, 2.6], "200 to 300": [13.7, 0.379, 19.6, 0.43, 5.4], "300 to 400": [13.6, 0.346, 15.9, 0.43, 9.6], "400 to 500": [11.8, 0.301, 10.4, 0.39, 11.7], "500 to 600": [10.0, 0.26, 6.4, 0.33, 11.1], "600 to 700": [7.7, 0.243, 3.8, 0.27, 10.5], "700 to 800": [6.1, 0.182, 1.8, 0.21, 9.2], "800 to 900": [5.1, 0.158, 1.0, 0.13, 11.3], "900 to 1000": [5.3, 0.169, 0.9, 0.13, 11.7], "1000 to 1100": [4.0, 0.167, 0.5, 0.1, 8.4], "1100 to 1200": [2.5, 0.19, 0.3, 0.07, 7.0], "1200 to 1300": [0.4, 0.085, 0.0, 0.02, 1.1]}}, "dielectric_response": {"method": "Perturbation theory in r²SCAN+rVV10 by our DFT code, on a shifted 2×2×2 mesh, with the ions' part from the harmonic modes at Γ. One soft mode can dominate that part in a cell, so these are medians over every cell.", "known_error": "These weren't themselves checked against measurements. In 356 oxide cells both constants were a median 2% above those of a method in VASP, whose static constant erred by about 25% against measured oxides. That one was 1.6 to 1.8 times too high for five of nine films with much La or Zr, and only 0.4 to 0.6 of the four highest measured constants, those of Nb₂O₅, SrTa₂O₆, LaLuO₃ and a bismuth borate.", "electronic_dielectric_constant": 2.98, "static_dielectric_constant": 9.43, "mean_born_charges_e": {"Al": 2.89, "Hf": 4.5, "O": -1.93, "Si": 3.34}}, "run_times": ["r²SCAN+rVV10 relaxation, perturbation theory with a field and Allen–Feldman sums in our DFT code, 6 runs (96 to 99 atoms): 376 to 709 s each on 16 vCPUs (AMD EPYC)."]}